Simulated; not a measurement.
{"formula": "YAgGa5", "space_group": "P4/mmm", "property": "optical response and colour of a metal", "method": {"name": "r²SCAN", "program": "dft", "known_error": "In our tests on 21 metals, its reflectance near 633 nm missed the measured one by 4 percentage points in the median, but by 19 to 28 in copper, TiN and AuAl₂, and in an earlier test by 38 in VN."}, "notes": ["The spectrum is that of independent particles, without local fields or spin–orbit coupling. The free electrons' damping isn't calculated, but taken as 0.1 eV. The transitions between bands are smeared by 0.1 eV, and their lifetimes, which would smooth peaks and dips, are left out.", "A reflectance is a flat surface's at normal incidence, and the colour is that of its mirror reflection in daylight. They and ε are means over polarisations. The film is free-standing and has that mean ε, and the sunlight is AM1.5G. The sphere is far smaller than the wavelength, and a value for a range is a mean over photon energy. The dip is the lowest clear local minimum from 390 to 750 nm, and its place is only rough.", "The lowest plasmon is taken as the first energy at which ε₁ rises through zero with an ε₂ under 2, or under 5 if that zero is sharp. The strongest peak of energy loss can lie far higher. Over 8 eV ε₁ often grazes zero, so the plasmon can be many eV wide, and another zero could have counted. Its energy hasn't been tested against measurement."], "structure": {"cell": {"a": 4.45, "c": 6.844}, "sites": [["Y", "1a", 0, 0, 0], ["Ag", "1b", 0, 0, 0.5], ["Ga", "1c", 0.5, 0.5, 0], ["Ga", "4i", 0, 0.5, 0.2912]], "relaxed_in": "r²SCAN", "starting_structure": "a calculated one from the Alexandria database"}, "values": {"unscreened_plasma_energy_of_free_electrons_eV": 6.36, "least_unscreened_plasma_energy_over_polarisations_eV": 5.17, "polarisation_of_plasmon_and_onset": "across c", "lowest_plasmon_eV": 13.74, "interband_onset_eV": null, "reflectance_percent": {"450 nm": 68, "550 nm": 69, "633 nm": 68, "650 nm": 68}, "permittivity_at_633_nm": {"ε1": -12, "ε2": 29}, "dip_in_reflectance": {"wavelength_nm": 400, "reflectance_percent": 63}, "interband_ε2": {"0.5 eV": 93, "0.75 eV": 63, "1 eV": 39, "1.25 eV": 32, "1.5 eV": 30, "2 eV": 28, "3 eV": 13, "5 eV": 5.5}, "plasmonic_quality_−ε1/ε2_at_633_nm": 0.43, "colour_CIELAB": {"L*": 87, "a*": -1, "b*": 1, "C*": 1}, "sunlight_absorbed_by_an_opaque_piece_percent": 27, "daylight_through_a_10_nm_film_percent": 16, "width_of_hyperbolic_range_eV": 0.0, "absorption_of_a_small_sphere_in_water_um2_per_um3": {"400 to 700 nm": 12, "700 to 1350 nm": 3.2}, "mean_interband_ε2_from_800_to_2500_nm": 48}, "ground_state": {"method": "r²SCAN", "program": "dft", "energy_above_hull_meV_per_atom": 102, "magnetic_order": "none"}, "notes_on_the_results": {"notes": ["The free electrons' plasma energy is 6.36 eV (6.9 across c and 5.2 along c). The plasmon is given for light polarised across c, where the crystal conducts best. With the transitions between bands, the lowest plasmon lies at 13.74 eV, where that polarisation's ε₁ rises through zero and ε₂, with the free electrons' part, is 0.33.", "For light polarised across c, the ε₂ of the transitions between bands is already over 1 at 0.3 eV, the lowest energy that is looked at, so no onset is given. A clear window, in which it stays under 1 just above the plasmon, is looked for only where the plasmon lies under 5 eV.", "The absorption of a small sphere of it in water has no strong, clear peak between 0.5 and 5 eV, but rises to 88 μm² per μm³ by 5 eV. The sphere's plasmon needs ε₁ near −3.5 and a small ε₂."]}, "run_times": {"this_property": ["r²SCAN single point with independent-particle optics (7 atoms, 490 k-points, 245-point k-mesh for the optics, 94 bands, k·p interpolation between the k-points): 31 s on 4 vCPUs (AMD EPYC)."]}}